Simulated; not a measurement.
{"formula": "Zr2CrNi9", "space_group": "P4/mmm", "property": "magnetic ground state among collinear orders", "method": {"name": "r²SCAN", "program": "dft", "known_error": "On metals of V to Ni other than oxides and halides in our tests, it told rightly whether a magnet has a net moment or is an antiferromagnet in 82 of 96, made strong magnets' net moments 14% too large on average, and gave moments to 13 of 22 that have no magnetic order. Its competing phases and elements may have used any of our builds. Put on one zero, their energies agreed within 0.13 meV per atom in nine of ten, but about one magnetic run in fifty ended in another state."}, "notes": ["The moments are spins alone, and a site's is that within a sphere whose radius is about 0.4 of its atom's shortest bond.", "A label such as Ni1 counts that element's sites, in the structure's order.", "The polarisation is averaged over about 0.1 eV.", "Moments that are too large can reverse the polarisation's sign, as they do in iron.", "r²SCAN puts the magnetic metals Cr, Fe and Co too low in energy beside many of their compounds, so one that has been made can seem unstable, most of all where that element is among its competing phases.", "In our tests r²SCAN made most magnetic metals' net moments too large, a few by over half. A weak moment can be several times too large, and even a large one may not be real."], "caution": "Some of these results are doubtful; see the notes after them.", "values": {"magnetic_order": "ferromagnetic", "kind_of_order_is_decided_in_this_method": true, "net_moment_μB_per_formula_unit": 2.52, "magnetisation_T": 0.2, "site_moments_μB": {"Cr": 2.68, "Ni1": -0.19}, "spin_polarisation_at_fermi_level_percent": 90, "list_of_orders": [{"order": "parallel spins", "energy_meV_per_magnetic_atom": 0}, {"order": "spins opposed in none of the Cr–Cr pairs at 3.67 Å and all at 10.90 Å", "energy_meV_per_magnetic_atom": 1.1}, {"order": "spins opposed in 1/4 of the Cr–Cr pairs at 3.67 Å and none at 10.90 Å", "energy_meV_per_magnetic_atom": 13.6}, {"order": "spins opposed in all of the Cr–Cr pairs at 3.67 Å and none at 10.90 Å", "energy_meV_per_magnetic_atom": 36}]}, "structure": {"cell": {"a": 3.671, "c": 10.896}, "sites": [["Zr", "2g", 0, 0, 0.3265], ["Cr", "1a", 0, 0, 0], ["Ni", "1c", 0.5, 0.5, 0], ["Ni", "2e", 0, 0.5, 0.5], ["Ni", "2h", 0.5, 0.5, 0.3289], ["Ni", "4i", 0, 0.5, 0.1557]], "relaxed_in": "r²SCAN", "starting_structure": "a calculated one from the Alexandria database"}, "ground_state": {"method": "r²SCAN", "program": "dft", "energy_above_hull_meV_per_atom": 61}, "notes_on_the_results": {"notes": ["By their coarse meshes of k-points, the list's energies can be several meV off.", "This is the lowest state found from eight collinear starts. The list's distances and energies, per Cr, are from rougher runs with fewer k-points, on the structure relaxed from parallel spins. With the full k-points, and relaxed only where that promised a gain, the best other state lies 6.2 meV per Cr higher. The list leaves out further states, from +45 up."]}}